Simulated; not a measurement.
{"formula": "Zr2Al3Si2", "space_group": "C2/m", "property": "relaxed structure and formation energy", "method": {"name": "r²SCAN", "program": "dft", "known_error": "On alloys and other crystals with few anions or none in our tests, it missed measured formation enthalpies by 0.05 eV per atom and volumes by 1.5% on average. Its competing phases and elements may have used any of our builds. Put on one zero, their energies agreed within 0.13 meV per atom in nine of ten, but about one magnetic run in fifty ended in another state."}, "notes": ["A learned potential took the relaxation's first steps, and DFT finished it. No distortion of lower symmetry was looked for, except any that an order of spins or orbitals brings, so the crystal may be unstable against one.", "The hull is built from a list of measured and predicted phases of these elements, in the same method. Most of those were relaxed by a learned potential and then loosely by DFT, which in a few left the potential's cell as it was.", "In our tests the cohesive energies of 22 transition metals missed by 0.4 eV per atom on average, and a compound carries its elements' errors in proportion.", "The states at the Fermi level are averaged over about 0.1 eV.", "A label such as Al1 counts that element's sites, in the structure's order.", "The formation energy is relative to ω-Zr (lower in r²SCAN than its usual form), fcc Al and diamond Si.", "Our list of phases has no other structure of this formula, so none was compared."], "values": {"formation_energy_eV_per_atom": -0.538, "energy_above_hull_meV_per_atom": 43, "cohesive_energy_eV_per_atom": 5.04, "band_gap_eV": 0.0, "states_at_fermi_level_per_eV_per_atom": 0.36, "unenhanced_sommerfeld_coefficient_mJ_per_K2_per_mol_of_atoms": 0.86, "density_g_per_cm3": 4.54, "volume_Å3_per_atom": 16.69, "magnetic_order": "none", "dimensions_of_bonding": 3, "is_polar": false, "nearest_neighbours_Å": {"Si–Si": 2.34, "Al–Si": 2.53, "Zr–Si": 2.71}, "neighbours": {"Zr": "5 Si (1 at 2.71, 2 at 2.81 and 2 at 2.88 Å), 7 Al at 2.91 to 3.42 Å and 3 Zr (1 at 3.45 and 2 at 3.69 Å)", "Al1": "2 Si at 2.61 Å (180° apart), 4 Zr at 2.91 Å and 6 Al at 2.92 Å [cuboctahedron]", "Al2": "2 Si at 2.53 Å, 5 Al (2 at 2.69 and 3 at 2.92 Å) and 4 Zr (2 at 3.00, 1 at 3.07 and 1 at 3.08 Å)", "Si": "1 Si at 2.34 Å, 3 Al (2 at 2.53 and 1 at 2.61 Å) and 5 Zr (1 at 2.71, 2 at 2.81 and 2 at 2.88 Å)"}, "lowest_mixture_of_other_formulas": [{"formula": "ZrAl3", "space_group": "I4/mmm", "share_of_atoms": 0.571, "formation_energy_eV_per_atom": -0.525, "structure_is_from": "the Materials Project"}, {"formula": "ZrSi2", "space_group": "Cmcm", "share_of_atoms": 0.429, "formation_energy_eV_per_atom": -0.658, "structure_is_from": "the Materials Project"}], "energy_above_that_mixture_meV_per_atom": 43}, "structure": {"cell": {"a": 9.614, "b": 3.885, "c": 6.328, "beta": 98.56}, "sites": [["Zr", "4i", 0.3816, 0, 0.6798], ["Al", "2a", 0, 0, 0], ["Al", "4i", 0.3041, 0, 0.1343], ["Si", "4i", 0.0972, 0, 0.6355]], "relaxed_in": "r²SCAN", "before_relaxation": {"source": "a calculated one from the Alexandria database", "space_group": "C2/m", "cell": {"a": 9.682, "b": 3.886, "c": 6.362, "beta": 98.16}, "sites": [["Zr", "4i", 0.3816, 0, 0.6801], ["Al", "2a", 0, 0, 0], ["Al", "4i", 0.3037, 0, 0.1349], ["Si", "4i", 0.0973, 0, 0.6342]]}}, "notes_on_the_results": {"notes": ["The relaxed crystal is itself among the listed phases, one from Alexandria.", "No lower state came from starting with parallel or opposed spins."]}, "run_times": {"relaxation_and_ground_state": ["The learned potential PET-MAD, first guess at the structure, which DFT may not use (7 atoms): 15 s on 4 vCPUs (AMD EPYC).", "r²SCAN single point, 6 runs (7 atoms): from 5 s (320 k-points, light settings) to 12 s (288 k-points, spin-polarised, light settings) on 4 vCPUs (AMD EPYC), summing to 51 s.", "r²SCAN single point, 5 runs: from 7 s to 10 s (both of those: 14 atoms, 144 k-points, spin-polarised, light settings) on 16 vCPUs (AMD EPYC), summing to 45 s.", "r²SCAN relaxation, 2 runs (7 atoms): 8 s (360 k-points, 6 steps) and 11 s (784 k-points, 3 steps) on 16 vCPUs (AMD EPYC).", "r²SCAN single point with band energies (7 atoms, 400 k-points, bands at 546 k-points): 10 s on 16 vCPUs (AMD EPYC).", "Together these used 24 vCPU-minutes."]}}